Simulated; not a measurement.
{"formula": "Mn2Fe3Zn", "space_group": "P4/mmm", "property": "Bader charges", "method": {"name": "r²SCAN, with Bader's analysis of the density", "program": "our DFT code", "known_error": "In our tests on over 100 crystals, our DFT code's and VASP's mean charges of an element differed by 0.01 e in the median, and by about 0.3 e at most, in perchlorates, where our DFT code's match a calculation with all the electrons."}, "notes": ["Sites are numbered by element in the order of the structure's list, and are given only where an element's atoms differ by 0.05 e or more.", "A Bader charge is not an oxidation state: in a salt it's usually smaller, and in an alloy it also counts how the atoms share the space.", "Our own script averages the atoms' charges, and gives any maximum of the density on a bond between two like atoms of a non-metal or metalloid to those atoms.", "Electrons between the atoms, as in an electride, count as an atom's unless the density has a maximum there.", "The remaining notes are on the crystal's structure and ground state.", "r²SCAN puts the magnetic metals Cr, Fe and Co too low in energy beside many of their compounds, so one that has been made can seem unstable, most of all where that element is among its competing phases.", "r²SCAN can give a metal moments that are too large, or that the real one lacks, and can choose the wrong order.", "r²SCAN's large moments on Mn made several metals' volumes over 5% too large in our tests."], "caution": "The crystal's structure or ground state is in some doubt; see the notes after the results.", "structure": {"cell": {"a": 2.583, "c": 11.561}, "sites": [["Mn", "2g", 0, 0, 0.1667], ["Fe", "1c", 0.5, 0.5, 0], ["Fe", "2h", 0.5, 0.5, 0.3338], ["Zn", "1b", 0, 0, 0.5]], "relaxed_in": "r²SCAN", "starting_structure": "a calculated one from the Alexandria database"}, "values": {"mean_charges_e": {"Mn": 0.23, "Fe": -0.11, "Zn": -0.13}, "charges_of_unlike_sites_e": {"Fe1": -0.22, "Fe2": -0.05}, "mean_basin_volumes_Å3": {"Mn": 12.3, "Fe": 13.1, "Zn": 13.1}}, "ground_state": {"method": "r²SCAN", "program": "our DFT code", "energy_above_hull_meV_per_atom": 132, "magnetic_order": "ferrimagnetic"}, "notes_on_the_results": {"notes": ["The remaining notes are on the crystal's structure and ground state.", "In its magnetic order, a distortion shifts atoms by up to 0.02 Å, which is averaged out in the structure that is given."]}, "run_times": {"this_property": ["Our DFT code, r²SCAN single point with Bader charges (6 atoms, 1,176 k-points, spin-polarised): 99 s on 4 vCPUs (AMD EPYC)."]}}